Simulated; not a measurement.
{"formula": "K2BiInBr6", "space_group": "R3", "property": "lattice thermal conductivity", "of": {"temperature_K": 300}, "method": {"name": "the phonons' Boltzmann equation by relaxation times, with three-phonon and isotope scattering, and wave-like tunnelling between branches, on forces from r²SCAN+rVV10", "program": "The DFT code and phono3py 4.13, with our own scripts for the force constants", "known_error": "In our tests near 300 K, some in PBEsol, crystals that were too anharmonic for this method or had imaginary modes came out at 0.3 to 4 times the measured value."}, "notes": ["The crystal is taken as perfectly ordered, and any mixing of its elements on one kind of site, as in a solid solution, would usually lower the conductivity, and greatly if their masses differ widely.", "An element's sites are numbered in the order in which the structure lists them.", "Wavevectors q are in the reciprocal axes of the conventional cell.", "The vibrations are calculated without spin–orbit coupling, which can shift them with such heavy atoms.", "The remaining notes are on the crystal's structure and ground state.", "Without spin–orbit coupling, the gap in r²SCAN+rVV10 of a compound of Pb, Bi or Po can be far wider than the real one, as it is in PbTe and Bi₂Te₃.", "With spin–orbit coupling a gap in r²SCAN+rVV10 is usually too narrow, so it needn't be nearer the real one than the gap without."], "caution": "Some of these results are doubtful; see the notes after them.", "values": {"conductivity_W_per_m_K": null}, "structure": {"cell": {"a": 8.025, "c": 20.259}, "sites": [["K", "3a", 0, 0, 0], ["K", "3a", 0, 0, 0.4886], ["Bi", "3a", 0, 0, 0.6995], ["In", "3a", 0, 0, 0.2068], ["Br", "9b", 0.0086, 0.3946, 0.4423], ["Br", "9b", 0.0653, 0.6941, 0.2791]], "relaxed_in": "r²SCAN+rVV10", "starting_structure": "a calculated one from the Alexandria database"}, "ground_state": {"method": "r²SCAN+rVV10", "program": "dft", "energy_above_hull_meV_per_atom": 71, "magnetic_order": "none"}, "notes_on_the_results": {"notes": ["The conductivity isn't settled, since the fitted force constants give imaginary phonons, among them one of 6i cm⁻¹ at q = (1/2, 0, 1/2) (in the Brillouin zone of R3), with 75% of its kinetic energy on Br (47% on Br2 and 28% on Br1) and 12% on In, which may be the fit's error or a real instability.", "With the imaginary modes simply left out, phono3py gives 0.26 W/(m K) at 300 K, as a mean over directions, with principal values from 0.24 to 0.27. That is by relaxation times and tunnelling, and without four-phonon scattering. It may be far off, and counts as no value. In our test in DFT, five real crystals with modes of up to 110i cm⁻¹ came out at 0.3 to 1.9 times their measured conductivities.", "Its harmonic spectrum, by frozen waves, leaves it unsettled whether any mode is imaginary. The lowest came out at 2i cm⁻¹ at q = (1/2, 0, 1/2)."]}, "run_times": {"this_property": ["Drawing of randomly displaced supercells: 1 s on 4 vCPUs (AMD EPYC).", "r²SCAN+rVV10 single point, 24 runs (30 atoms, 4 k-points): 7 to 11 s each on 4 vCPUs (AMD EPYC), summing to 3.4 min.", "r²SCAN+rVV10 single point, 122 runs: from 4 s (30 atoms, 2×2×2 k-mesh) to 26 s (50 atoms, 4 k-points) on 16 vCPUs, summing to 15 min.", "r²SCAN DFPT permittivity and Born charges with their ground state (10 atoms, 50 k-points, further k-points of its own for the field's response): 17 s on 16 vCPUs (AMD EPYC).", "phono3py, harmonic phonons, after a fit of force constants to given forces (10 atoms, 1,089 q-points): 55 s on 16 vCPUs (Intel Xeon).", "phono3py, phonon Boltzmann transport by relaxation times with three-phonon scattering, after a fit of force constants to given forces (10 atoms, 1,089 q-points): 3.5 min on 16 vCPUs (AMD EPYC).", "Together these used 5.5 vCPU-hours."]}}